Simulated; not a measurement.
{"formula": "Pd2InBi", "space_group": "Pbcm", "property": "plasma frequency and Fermi velocity", "method": {"name": "r²SCAN", "program": "The DFT code and BoltzTraP2 26.3.1", "known_error": "In our tests on 28 metals, its plasma frequencies missed the measured ones by 13% in the median and were mostly too high, most of all in the magnets Fe and FeSn, at 1.7 and 2.6 times the measured."}, "notes": ["BoltzTraP2 interpolated the bands from 4976 irreducible k-points. The sums over the Fermi surface are at 300 K, without spin–orbit coupling. The plasma frequency is Drude's, unscreened. All electrons are taken to have one mean free path λ, which isn't calculated. Correlations that make electrons heavier are left out."], "structure": {"cell": {"a": 8.451, "b": 7.124, "c": 5.662}, "sites": [["Pd", "4c", 0.1132, 0.25, 0], ["Pd", "4c", 0.6309, 0.25, 0], ["In", "4d", 0.1259, 0.5866, 0.25], ["Bi", "4d", 0.3694, 0.088, 0.25]], "relaxed_in": "r²SCAN", "starting_structure": "a calculated one from the Alexandria database"}, "values": {"plasma_frequency_eV": 4.56, "rms_fermi_velocity_1e5_m_per_s": 6.61, "resistivity_times_mean_free_path_1e-16_ohm_m2": 17.0, "lowest_plasma_frequency_eV": 4.35, "highest_plasma_frequency_eV": 4.74, "resistivity_times_mean_free_path_along_best_axis_1e-16_ohm_m2": 16.2, "resistivity_times_mean_free_path_along_worst_axis_1e-16_ohm_m2": 18.1}, "ground_state": {"method": "r²SCAN", "program": "dft", "energy_above_hull_meV_per_atom": 51, "magnetic_order": "none"}, "notes_on_the_results": {"notes": ["The plasma frequency is 4.74 eV along a, 4.59 along b and 4.35 along c, with a root mean square of 4.56. On their own k-mesh, these sums have 0.39 states per eV and atom at the Fermi level.", "The resistivity times λ is 16.2 × 10⁻¹⁶ Ω m² along a, 16.9 along b and 18.1 along c, with a harmonic mean of 17.0."]}, "run_times": {"this_property": ["r²SCAN single point with band energies, 19 runs (16 atoms, 120 k-points): from 11 s (bands at 120 k-points) to 85 s (bands at 711 k-points) on 16 vCPUs, summing to 14 min.", "BoltzTraP2, band interpolation and Boltzmann transport, 5 runs (16 atoms): from 3 s (7 bands, 54 irreducible k-points) to 20 s (8 bands, 1,824 irreducible k-points) on 4 vCPUs (AMD EPYC), summing to 39 s.", "BoltzTraP2, band interpolation and Boltzmann transport (16 atoms, 8 bands, 4,976 irreducible k-points): 92 s on 32 vCPUs (Intel Xeon).", "Together these used 4.6 vCPU-hours."]}}